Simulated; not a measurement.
{"formula": "SiB3", "space_group": "Imma", "property": "point defect", "of": {"defect": "Si vacancy", "site": ["Si", "8h", 0, 0.1545, 0.0025]}, "method": {"name": "r²SCAN supercell at one k-point, searched from several starting structures in PBEsol, corrected for its size, and set against HSE06's band edges", "program": "VASP 6.6.1, with our DFT code for the band edges and the permittivity, and pydefect 0.10.1 for the correction", "known_error": "This sort of defect wasn't checked systematically, but donors' levels deeper than 0.1 eV were 0.4 eV from measured ones on average, and anion vacancies' 0.6 eV; formation energies were 0.5 eV off for Schottky and Frenkel pairs, nearly all in halides, and a like calculation of neutral oxygen vacancies was 0.8 eV off."}, "notes": ["The remaining notes are on the crystal's structure and ground state.", "The gap in r²SCAN is typically 20 to 30% too narrow, by our tests."], "caution": "Some of these results are doubtful; see the notes after them.", "structure": {"cell": {"a": 8.363, "b": 12.555, "c": 6.205}, "sites": [["Si", "8h", 0, 0.1545, 0.0025], ["Si", "8i", 0.2315, 0.25, 0.5637], ["B", "8h", 0, 0.0691, 0.7286], ["B", "8h", 0, 0.0744, 0.2764], ["B", "16j", 0.1107, 0.1126, 0.5027], ["B", "16j", 0.1749, 0.0016, 0.3447]], "relaxed_in": "r²SCAN", "starting_structure": "a calculated one from the Materials Project"}, "values": {"host_band_gap_eV": 2.18, "stable_charges": [0, -1], "further_charges_may_be_stable": true, "transition_levels": [{"charges": "0/-1", "above_valence_band_eV": 1.51, "below_conduction_band_eV": 0.66}], "formation_energy_with_fermi_level_at_valence_band_top_eV": {"+2": 3.23, "+1": 2.88, "0": 2.86, "-1": 4.37, "-2": 6.8}, "formation_energy_with_fermi_level_in_mid_gap_eV": 2.86, "growth_for_these_energies": {"favours_the_defect": "most", "chemical_potentials_from_elements_at_0_K_eV": {"Si": -0.17}, "in_equilibrium_with": ["elemental B"]}, "opposite_growth": {"chemical_potentials_from_elements_at_0_K_eV": {"Si": 0.0}, "in_equilibrium_with": ["elemental Si"], "adds_to_formation_energy_eV": 0.17}, "unpaired_electrons": {"0": 0, "-1": 1}, "capture_of_a_carrier": {"charge_before": -1, "captures": "hole", "zero_phonon_line_eV": 1.52, "relaxation_energy_eV": 0.28, "mean_phonon_energy_meV": 70, "huang_rhys_factor": 4.1, "classical_barrier_to_nonradiative_capture_eV": 1.33, "emission_peak_if_radiative_eV": 1.23, "emission_width_at_300_K_eV": 0.36}}, "ground_state": {"method": "r²SCAN", "program": "our DFT code", "energy_above_hull_meV_per_atom": 0, "magnetic_order": "none"}, "notes_on_the_results": {"notes": ["Charges from +4 to −2 were calculated, in a supercell of 128 atoms whose images lie 10.4 Å apart. There, at one mean-value k-point, away from Γ, VASP relaxed 22 defect structures with PBEsol, and then, with r²SCAN, the best at each charge that the defect held. A relaxation stops, often at its first step in the second functional, once it is predicted to gain under 4 meV more in the first or 8 meV in the second, and that gain is counted. One that runs out of steps may have up to 50 meV left. The size correction (after Kumagai and Oba) uses a static permittivity of 8.9 to 15.3 by axis. Of two sites it is on the one that is lowest at a charge of 0, by 0.91 eV in PBEsol. Its other charges were started only there, and on another site its levels may differ.", "Aligned by the mean electrostatic potential, HSE06's valence-band top lies 0.53 eV below r²SCAN's, and its conduction-band bottom 0.11 eV above r²SCAN's, whose gap is 1.54 eV with the supercell's settings. Unless it is said below, a deep level stays put while those edges move, so its depth changes by that edge's shift.", "No positive state was found to be stable in the gap (though the crossing (+1/0) lies only 0.02 eV inside the valence band).", "At a charge of 0, its 2 nearest B (at first 1.98 to 2.01 Å away) move about 0.25 Å outwards, and its nearest Si (at first 2.40 Å away) moves about 0.2 Å inwards. At a charge of −1, with one unpaired electron and 64% of the atoms' spin on two B, its 2 nearest B (at first 1.98 to 2.01 Å away) move about 0.1 Å outwards, and its nearest Si (at first 2.40 Å away) moves about 0.2 Å inwards.", "At a charge of −1 the defect can capture a hole from the valence-band top, which frees 1.52 eV. The atoms then move, by 0.9 amu^½ Å in mass-weighted distance, and give 0.28 eV to phonons, so the emission peaks at 1.23 eV. Of that relaxation, 0.02 eV is the correction for the cell's size, mostly for the ions' polarisation beyond it. The motion and its forces are only those within the cell. By the forces that set off that motion, the phonons' mean energy is 70 meV, and so the Huang–Rhys factor is 4.1. That makes the band 0.33 eV wide at half its height in the cold, and 0.36 eV at 300 K. The two states' parabolas cross 1.3 eV up, which is the classical barrier to capture without light. Any error in HSE06's gap passes into these energies. Stiff modes rule the phonons' mean energy, so the Huang–Rhys factor is a lower bound. In our tests in GaN, this method's emission peaks were 0.15 to 0.9 eV too low.", "A separate search, for the crystal's doping limits, found this defect lower, with a formation energy at the valence-band top of 2.08 eV at a charge of +2, though perhaps on another site. So a stable charge or a level may be missing or wrong here.", "With the Fermi level at the valence-band top, the formation energy is 8.79 eV at a charge of +4. By these runs that charge is never stable, and in a larger cell the defect may not keep it.", "At a charge of +2 and +1, where it isn't stable, the last carriers may be the band's own, which only so small a cell holds near the defect."]}, "run_times": {"this_property": ["Our DFT code, r²SCAN single point (32 atoms, 32 k-points): 9 s on 4 vCPUs (AMD EPYC).", "Our DFT code, HSE06 single point with band energies (32 atoms, 36 k-points, bands at 2 k-points): 71 s on 16 vCPUs (AMD EPYC).", "Our DFT code, r²SCAN single point with band energies (32 atoms, 75 k-points, bands at 4 k-points): 5 s on 16 vCPUs (AMD EPYC).", "Our DFT code, r²SCAN DFPT Γ-point phonons, permittivity and Born charges with their ground state (32 atoms, 72 k-points, further k-points of its own for the field's response): 85 s on 16 vCPUs (AMD EPYC).", "pydefect, finite-size charge corrections, 24 runs: 2 to 4 s each on 4 vCPUs, summing to 62 s.", "Its runs, timed or not, include those on the perfect crystal, and any on an element, but not those behind its hull of competing phases."]}}